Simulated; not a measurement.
{"formula": "Cu2ZnSiS4", "space_group": "Pmn2_1", "property": "Seebeck coefficient against doping and temperature", "of": {"carriers": "holes"}, "method": {"name": "Boltzmann equation at a constant relaxation time, on HSE06's bands with spin–orbit coupling, as our own script fitted them to its levels and r²SCAN's", "program": "The DFT code and BoltzTraP2 26.3.1", "known_error": "In our only tests with gaps over 1 eV in r²SCAN, on three oxides and TiCoSb, whose gaps reach 2.2 eV, it fell short of all 14 measured coefficients, typically by a third."}, "notes": ["BoltzTraP2 interpolated the bands from 137 k-points that symmetry leaves distinct, and misses further points near the edges by about 1 meV.", "Each mass is that of one parabolic band with as many holes and the same conductivity or Seebeck coefficient.", "The values without an axis are for grains of all orientations side by side.", "While one sign of carrier conducts, the coefficient depends on how the relaxation time changes with energy, and not on its length. The second set of values has scattering in proportion to the density of states, which in doped crystals missed measurements by more, nearly always falling short, and sometimes had the wrong sign.", "Doping only moves the Fermi level in the static crystal's bands, which is crude at 10²¹ per cm³. Phonon drag and polarons are left out, and whether the crystal can be so doped or so heated isn't calculated.", "The remaining notes are on the crystal's structure and ground state.", "r²SCAN puts Cu's and Ag's filled d levels too high, so such a compound's gap is typically 0.6 to 1.1 eV too narrow, and can close."], "structure": {"cell": {"a": 7.311, "b": 6.411, "c": 6.116}, "sites": [["Cu", "4b", 0.248, 0.1718, 0], ["Zn", "2a", 0, 0.3482, 0.4907], ["Si", "2a", 0, 0.6703, 0.9897], ["S", "2a", 0, 0.3554, 0.8739], ["S", "2a", 0, 0.6803, 0.3405], ["S", "4b", 0.2371, 0.8341, 0.8712]], "relaxed_in": "r²SCAN", "starting_structure": "a measured one from the Crystallography Open Database"}, "values": {"net_doping_per_cm3": [1e+18, 1e+19, 1e+20, 1e+21], "seebeck_coefficient_microvolt_per_K": {"300 K": [509, 314, 141, 58], "600 K": [625, 428, 242, 114], "900 K": [705, 507, 315, 157]}, "seebeck_coefficient_with_scattering_by_density_of_states_microvolt_per_K": {"300 K": [447, 253, 85, 12], "600 K": [543, 346, 159, 34], "900 K": [607, 409, 217, 64]}, "seebeck_coefficient_by_axis_microvolt_per_K": {"a": {"300 K": [503, 307, 135, 55], "600 K": [618, 421, 235, 106], "900 K": [695, 497, 305, 146]}, "b": {"300 K": [517, 321, 142, 66], "600 K": [627, 430, 243, 135], "900 K": [720, 523, 332, 185]}, "c": {"300 K": [526, 331, 158, 61], "600 K": [646, 449, 261, 118], "900 K": [722, 524, 330, 164]}}, "conductivity_over_relaxation_time_1e18_per_ohm_m_s": {"300 K": [0.029, 0.29, 2.6, 19], "600 K": [0.024, 0.24, 2.3, 18], "900 K": [0.021, 0.2, 2.0, 17]}, "conductivity_over_relaxation_time_by_axis_1e18_per_ohm_m_s": {"a": {"300 K": [0.06, 0.59, 5.2, 36], "600 K": [0.047, 0.46, 4.4, 33], "900 K": [0.038, 0.38, 3.7, 30]}, "b": {"300 K": [0.012, 0.12, 1.1, 7.0], "600 K": [0.01, 0.099, 0.95, 7.6], "900 K": [0.0088, 0.088, 0.86, 7.8]}, "c": {"300 K": [0.016, 0.16, 1.6, 15], "600 K": [0.016, 0.16, 1.6, 14], "900 K": [0.015, 0.15, 1.4, 13]}}, "fermi_level_below_the_valence_band_top_eV": {"300 K": [-0.09, -0.03, 0.05, 0.22], "600 K": [-0.24, -0.12, 0.01, 0.2], "900 K": [-0.43, -0.25, -0.06, 0.17]}, "conductivity_mass_in_electron_masses": {"300 K": [0.96, 0.97, 1.1, 1.5], "600 K": [1.2, 1.2, 1.2, 1.5], "900 K": [1.4, 1.4, 1.4, 1.7]}, "seebeck_mass_in_electron_masses": {"300 K": [1.1, 1.1, 1.2, 2.0], "600 K": [1.4, 1.4, 1.5, 2.1], "900 K": [1.7, 1.7, 1.8, 2.2]}, "highest_power_factor_over_relaxation_time_1e10_W_per_m_K2_s": {"300 K": 6.4, "600 K": 24, "900 K": 42}, "doping_at_that_power_factor_per_cm3": {"300 K": 1e+21, "600 K": 1e+21, "900 K": 1e+21}, "seebeck_coefficient_at_that_power_factor_microvolt_per_K": {"300 K": 58, "600 K": 114, "900 K": 157}, "with_a_coefficient_of_at_least_100_microvolt_per_K": {"highest_power_factor_over_relaxation_time_1e10_W_per_m_K2_s": {"300 K": 5.3}, "doping_at_that_power_factor_per_cm3": {"300 K": 2e+20}, "seebeck_coefficient_at_that_power_factor_microvolt_per_K": {"300 K": 101}}, "gap_of_these_bands_eV": 2.67}, "ground_state": {"method": "r²SCAN", "program": "dft", "energy_above_hull_meV_per_atom": 0, "magnetic_order": "none"}, "notes_on_the_results": {"notes": ["The bands are r²SCAN's, corrected by a fit to HSE06's own levels at 38 k-points. Near the edges the fit misses a point that is left out of it by about 2 meV, on average.", "The bands have a gap of 2.67 eV, against a gap of 1.79 eV in r²SCAN with spin–orbit coupling.", "Within 0.3 eV of their top, the valence bands have maxima at Γ (one valley), at Γ (one valley, 0.20 eV lower), at Γ (one valley, 0.25 eV lower) and at Γ (one valley, 0.29 eV lower).", "The highest power factor is sought among the dopings of 10¹⁷ to 10²¹ per cm³ that give the coefficient the carriers' own sign, and leave the Fermi level within 0.5 eV of the gap. At 300, 600 and 900 K it is still rising at one of those limits. At 300 K its coefficient is under 100 μV/K in size, so the carriers' own conduction of heat would leave a poor thermoelectric."]}, "run_times": {"this_property": ["r²SCAN+SOC single point with band energies, 6 runs (16 atoms, 36 k-points): from 24 s (bands at 3 k-points) to 4.7 min (bands at 95 k-points) on 16 vCPUs (AMD EPYC), summing to 7.6 min.", "Gaussian-process model of a hybrid's correction to the bands, 3 runs: 1 to 2 s each on 4 vCPUs (Intel Xeon), summing to 5 s.", "HSE06+SOC single point with band energies, 4 runs (16 atoms, 3×3×3 k-mesh, light settings): from 4.7 min (bands at 6 k-points) to 20 min (bands at 9 k-points) on 32 vCPUs, summing to 37 min.", "BoltzTraP2, band interpolation and Boltzmann transport (16 atoms, 24 bands, 137 irreducible k-points): 5 s on 4 vCPUs (Intel Xeon).", "BoltzTraP2, band interpolation and search for valleys (16 atoms, 24 bands, 137 irreducible k-points): 3 s on 4 vCPUs (Intel Xeon).", "Together these used 22 vCPU-hours."]}}